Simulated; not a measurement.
{"formula": "CaBi2", "space_group": "Cmcm", "property": "relaxed structure and ground state", "method": {"name": "LDA", "program": "dft", "in_general": "The crystal is relaxed with density functional theory in a plane-wave PAW code, using LDA, the local density approximation, with spin. DFT starts from a learned potential's guess (PET-MAD or PET-OMat) where that lies near the starting structure, and from the starting structure too where the guess goes far. A few collinear magnetic orders are tried wherever a moment survives, and the relaxation keeps the starting symmetry unless such an order lowers it. All this is at 0 K, for perfectly ordered crystals, without zero-point energy, spin–orbit coupling, a Hubbard U or long-range dispersion forces.", "caveats": ["Its PAW files were made for PBE, and in tests two programs' LDA formation energies typically differed by 0.01 eV per atom, and by 0.02 in oxides."]}, "values": {"volume_Å3_per_atom": 28.78, "density_g_per_cm3": 8.81, "formation_energy_eV_per_atom": -0.635, "band_gap_eV": 0.0, "magnetic_order": "none"}, "structure": {"cell": {"a": 4.649, "b": 16.638, "c": 4.465}, "sites": [["Ca", "4c", 0, 0.0983, 0.25], ["Bi", "4c", 0, 0.4336, 0.25], ["Bi", "4c", 0, 0.7425, 0.25]], "relaxed_in": "LDA", "starting_structure": "a measured one from the Crystallography Open Database", "before_relaxation": {"space_group": "Cmcm", "cell": {"a": 4.697, "b": 17.069, "c": 4.613}, "sites": [["Ca", "4c", 0, 0.0974, 0.25], ["Bi", "4c", 0, 0.4342, 0.25], ["Bi", "4c", 0, 0.7449, 0.25]]}}, "measured": ["Measured at an unlisted temperature: a = 4.697 Å, b = 17.069 Å and c = 4.613 Å (Winiarski et al., Physical Chemistry Chemical Physics, 2016; COD 7226121). The relaxed volume is 6.6% smaller. In the measured cell, the relaxed fractional coordinates put every atom within 0.05 Å of its measured place."], "notes_on_the_results": {"notes": ["Relaxed CaBi₂: space group Cmcm, 6 atoms in the primitive cell, 28.78 Å³ per atom, 8.81 g/cm³", "Neighbours: Ca has 10 Bi at 3.27 to 3.59 Å and 2 Ca at 3.96 Å. Bi1 has 4 Bi (2 at 3.14 and 2 at 3.68 Å) and 6 Ca (4 at 3.27 and 2 at 3.59 Å). Bi2 has 6 Bi (4 at 3.23 and 2 at 3.68 Å) and 4 Ca (2 at 3.34 and 2 at 3.46 Å).", "Formation energy: −0.635 eV per atom, from fcc Ca (space group Fm-3m) and rhombohedral Bi (space group R-3m).", "Magnetism: no moments survive from a start with parallel spins.", "Band gap (LDA): none, so it is a metal. The density of states at the Fermi level, averaged over about 0.1 eV, is 0.31 per eV per atom."]}, "run_times": {"this_calculation": ["LDA single point, 4 runs (6 atoms): from 6 s (48 k-points, spin-polarised) to 19 s (512 k-points) on 4 vCPUs (AMD EPYC), summing to 41 s.", "LDA relaxation (6 atoms, 224 k-points, 6 steps): 16 s on 4 vCPUs (AMD EPYC).", "LDA relaxation (6 atoms, 512 k-points, 5 steps): 8 s on 16 vCPUs (AMD EPYC).", "LDA single point with band energies (6 atoms, 280 k-points, bands at 220 k-points): 11 s on 4 vCPUs (AMD EPYC).", "Together these used 6.7 vCPU-minutes."]}}